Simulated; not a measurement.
{"formula": "Y3Rh4Ge4", "space_group": "Immm", "property": "plasma frequency and Fermi velocity", "method": {"name": "r²SCAN", "program": "The DFT code and BoltzTraP2 26.3.1", "known_error": "In our tests on 28 metals, its plasma frequencies missed the measured ones by 13% in the median and were mostly too high, most of all in the magnets Fe and FeSn, at 1.7 and 2.6 times the measured."}, "notes": ["BoltzTraP2 interpolated the bands from 1178 irreducible k-points. The sums over the Fermi surface are at 300 K, without spin–orbit coupling. The plasma frequency is Drude's, unscreened. All electrons are taken to have one mean free path λ, which isn't calculated. Correlations that make electrons heavier are left out."], "structure": {"cell": {"a": 4.071, "b": 7.083, "c": 13.685}, "sites": [["Y", "2a", 0, 0, 0], ["Y", "4j", 0.5, 0, 0.3724], ["Rh", "8l", 0, 0.3018, 0.326], ["Ge", "4h", 0, 0.1876, 0.5], ["Ge", "4i", 0, 0, 0.2187]], "relaxed_in": "r²SCAN", "starting_structure": "a calculated one from the Open Quantum Materials Database"}, "values": {"plasma_frequency_eV": 3.11, "rms_fermi_velocity_1e5_m_per_s": 3.73, "resistivity_times_mean_free_path_1e-16_ohm_m2": 20.1, "lowest_plasma_frequency_eV": 2.26, "highest_plasma_frequency_eV": 4.04, "resistivity_times_mean_free_path_along_best_axis_1e-16_ohm_m2": 11.6, "resistivity_times_mean_free_path_along_worst_axis_1e-16_ohm_m2": 37.0}, "ground_state": {"method": "r²SCAN", "program": "dft", "energy_above_hull_meV_per_atom": 40, "magnetic_order": "none"}, "notes_on_the_results": {"notes": ["The plasma frequency is 4.04 eV along a, 2.73 along b and 2.26 along c, with a root mean square of 3.11. On their own k-mesh, these sums have 0.48 states per eV and atom at the Fermi level.", "The resistivity times λ is 11.6 × 10⁻¹⁶ Ω m² along a, 27.8 along b and 37.0 along c, with a harmonic mean of 20.1.", "The remaining notes are on the crystal's structure and ground state.", "Another structure of this formula, one built by analogy with a form of Ce₃Rh₄Ge₄, in space group Immm too but with its atoms arranged differently, lies 13 meV per atom below the crystal."]}, "run_times": {"this_property": ["r²SCAN single point with band energies, 7 runs (11 atoms, 240 k-points): from 8 s (bands at 77 k-points) to 30 s (bands at 1,178 k-points) on 16 vCPUs (AMD EPYC), summing to 2.2 min.", "BoltzTraP2, band interpolation and Boltzmann transport, 4 runs (11 atoms, 6 bands): from 3 s (77 irreducible k-points) to 8 s (1,178 irreducible k-points) on 4 vCPUs (Intel Xeon), summing to 19 s.", "Together these used 37 vCPU-minutes."]}}